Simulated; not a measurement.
{"reaction": "ZnH(SiH3) → Zn + SiH4", "what": "Reductive elimination of H–SiH3 from hydrido(silyl)zinc, in the gas", "ligands": {"SiH3": "silyl"}, "about": "Each species is calculated as one uncharged molecule in vacuum, in its lowest form found, whatever its form in a real solid, liquid or vapour. Molecules are chosen to fill series, and some have never been made.", "series": ["Reductive elimination of H–SiH3 from MH(SiH3), in the gas", "Reductive elimination of H–X from ZnHX, in the gas"], "method": {"program": "The DFT code, in Gaussian basis sets, with all electrons and scalar relativity (X2C).", "structures": "Shapes, conformers and spins were searched with the learned potential OrbMol-v2. The lowest few of each spin were then relaxed in PBE0-D3(BJ), which also gave the harmonic vibrations. That used x2c-TZVPPall on C and H, and the energies' basis on other atoms.", "energies": "Single points on those structures, each with a search for lower electronic states, in x2c-TZVPPall (quadruple zeta from K on) with added diffuse functions, and with no counterpoise correction. Open shells are unrestricted, and so is a singlet where that lowers it. Each species has the spin that is lowest in ωB97M-V, which is the main method. ωB97M(2) is a double hybrid.", "CCSD(T)": "On restricted Hartree–Fock orbitals, in x2c-TZVPPall, plus MP2's change on going to x2c-QZVPPall with added diffuse functions. Hf to Hg instead have cc-pwCVTZ-PP and cc-pwCVQZ-PP, with core potentials. The valence is correlated, with any shells just under it, and the rest is frozen. It isn't extrapolated to a complete basis.", "thermal_terms": "An ideal gas at 1 bar, of rigid rotors with PBE0-D3(BJ)'s unscaled harmonic vibrations. The entropy of modes under about 100 cm⁻¹ is damped by Grimme's formula. Only one conformer counts, so entropies and free energies of floppy molecules are rough. All the methods share these terms, and the spin–orbit shift.", "charges_and_bond_orders": "Intrinsic charges and spin populations come from the DFT code's own form of intrinsic atomic orbitals, and bond orders are Wiberg–Mayer indices in similar orbitals.", "spin_orbit_coupling": "Only degenerate radicals' first-order lowering is counted, from their PBE0 orbitals, or for a free atom from the DFT code's built-in PBE atom."}, "check_against_measurements": "This reaction counts as unchecked, as the check had too few cases like it. On 16 measured enthalpies of reductive elimination (of H2, CH4, SiH4 or a halogen, mostly from groups 13 and 14), ωB97M-V is off by a mean of 11 kJ/mol (3.7%), and passes the marks that were set beforehand.", "check_of_the_search": "Of 139 random reactions that were searched again, with 2.5 times the effort and other random starts, 0 of 263 species and 2 of 32 saddles came out over 4 kJ/mol lower. The largest fall in a barrier was 41 kJ/mol (13%). The reaction enthalpies moved by a mean of 0.1 kJ/mol (0.04%). That leaves out 1 whose repeat hadn't ended.", "doubts": ["Some of these results are doubtful; see the notes after them."], "products_less_reactants": {"enthalpy_at_298_K_kJ_per_mol": {"ωB97M-V": -2.0, "PBE0-D3(BJ)": 6.5, "r²SCAN-D4": 16.2, "ωB97M(2)": -3.2, "CCSD(T)": -2.0}, "agreement": "The 5 values leave its sign open, as at least one is within 4 kJ/mol of zero. They span 19 kJ/mol.", "its_parts_kJ_per_mol": {"ωB97M-V electronic energy": -6.4, "spin–orbit shift": 0.0, "PBE0-D3(BJ) zero-point energy": 2.1, "heating to 298 K": 2.3}, "PBE0-D3(BJ)_entropy_at_298_K_J_per_mol_K": 90, "ωB97M-V_Gibbs_energy_at_1_bar_kJ_per_mol": {"298 K": -29, "500 K": -47, "700 K": -64}, "D3(BJ)_dispersion's_part_of_PBE0's_value_kJ_per_mol": 4.0}, "barrier": {"path": "One step, in the reactant's spin, in which a hydrogen moves from the centre to the ligand, which leaves. No other mechanism was searched, and one may be faster.", "search": "It's the lowest found in 16 tries with the learned potential OrbMol-v2, refined in PBE0-D3(BJ). It was followed downhill to both sides in PBE0-D3(BJ) too.", "check_against_measurements": "This reaction counts as unchecked, as the check had too few cases like it. A check on 9 measured activation energies (of β-hydride elimination from alkyls of B, Al and Ga, and of the decay of SiH4, Si2H6 and GeH4) missed its marks, as only 5 gave a saddle in PBE0. With ωB97M-V added for such saddles, 9 of the same cases give one, and ωB97M-V is off by a mean of 10 kJ/mol (6.3%), and most on Si2H6, whose saddle lies under its products. Its changes between like molecules are 83% off, and too few are clear for a verdict.", "from_the_separate_reactants_to_the_saddle_without_tunnelling": {"enthalpy_at_298_K_kJ_per_mol": {"ωB97M-V": 271.7, "PBE0-D3(BJ)": 253.9, "r²SCAN-D4": 248.3, "ωB97M(2)": 277.9, "CCSD(T)": 274.3}, "agreement": "The 5 values agree on its sign. They span 30 kJ/mol, or 11% of ωB97M-V's.", "its_parts_kJ_per_mol": {"ωB97M-V electronic energy": 278.9, "spin–orbit shift": 0.0, "PBE0-D3(BJ) zero-point energy": -6.8, "heating to 298 K": -0.5}, "PBE0-D3(BJ)_entropy_at_298_K_J_per_mol_K": 10, "ωB97M-V_Gibbs_energy_at_1_bar_kJ_per_mol": {"298 K": 269, "500 K": 267, "700 K": 266}, "D3(BJ)_dispersion's_part_of_PBE0's_value_kJ_per_mol": -0.7}, "saddle_in_PBE0-D3(BJ)": {"imaginary_wavenumber_cm⁻¹": 931, "breaking": [{"bond": "Zn–H", "length_Å": 1.728, "order": 0.24}, {"bond": "Zn–Si", "length_Å": 2.407, "order": 0.53}], "forming": [{"bond": "Si–H", "length_Å": 2.111, "order": 0.42}], "moving_hydrogen's_intrinsic_charge_e": -0.57, "centre's_intrinsic_charge_e": 0.78, "atoms_Å": "Zn 0.000 0.000 0.000; H -0.753 -1.225 0.958; Si -1.328 0.559 1.928; H -2.694 0.053 1.659; H -0.665 -0.073 3.093; H -1.437 2.031 2.211"}}, "rates": {"method": "Transition-state theory for this one path, with no tunnelling or recrossing. It's capped where the step or its reverse would outrun the collisions of hard spheres 5 Å across. It's the forward rate alone, in the high-pressure limit, so a small molecule at a reactor's pressure can be far slower, and a surface far faster. The rates aren't checked against measurements, and an error of 10 kJ/mol changes one 8-fold at 300 °C. The methods share their entropies, whose error can be tenfold too, and isn't in the spread.", "200 °C": {"log10_of_the_rate_per_s": {"ωB97M-V": -16.5, "PBE0-D3(BJ)": -14.6, "r²SCAN-D4": -13.9, "ωB97M(2)": -17.2, "CCSD(T)": -16.8}, "spread_across_methods_in_powers_of_ten": 3.3, "in_ωB97M-V": {"set_by": "the saddle", "ΔH_kJ_per_mol": 271, "log10_of_the_prefactor_of_exp(−ΔH/RT)_per_s": 13.4}}, "300 °C": {"log10_of_the_rate_per_s": {"ωB97M-V": -11.2, "PBE0-D3(BJ)": -9.6, "r²SCAN-D4": -9.1, "ωB97M(2)": -11.8, "CCSD(T)": -11.5}, "spread_across_methods_in_powers_of_ten": 2.7, "in_ωB97M-V": {"set_by": "the saddle", "ΔH_kJ_per_mol": 270, "log10_of_the_prefactor_of_exp(−ΔH/RT)_per_s": 13.4}}, "400 °C": {"log10_of_the_rate_per_s": {"ωB97M-V": -7.5, "PBE0-D3(BJ)": -6.1, "r²SCAN-D4": -5.7, "ωB97M(2)": -8.0, "CCSD(T)": -7.7}, "spread_across_methods_in_powers_of_ten": 2.3, "in_ωB97M-V": {"set_by": "the saddle", "ΔH_kJ_per_mol": 270, "log10_of_the_prefactor_of_exp(−ΔH/RT)_per_s": 13.4}}}, "species": [{"species": "ZnH(SiH3)", "name": "hydrido(silyl)zinc", "formula": "H4SiZn", "spin": "singlet", "starts_relaxed": {"by the learned potential": 24, "by DFT, until clearly higher": 3}, "in_PBE0-D3(BJ)": {"bonds_to_the_centre": [{"ligand": "H", "count": 1, "distances_Å": {"Zn–H": 1.539}, "bond_order": 0.49, "relaxed_force_constant_N_per_m": 211, "ligand's_intrinsic_charge_e": -0.53}, {"ligand": "SiH3", "count": 1, "distances_Å": {"Zn–Si": 2.358}, "bond_order": 0.59, "relaxed_force_constant_N_per_m": 135, "ligand's_intrinsic_charge_e": -0.47}], "angles_degrees": {"H–Zn–Si": [180]}, "centre's_charge_e": {"intrinsic": 1.0, "Bader": 0.51}, "dipole_moment_D": 0.27, "highest_filled_level_eV": -7.34, "orbital_gap_eV": 6.22, "zero_point_energy_kJ_per_mol": 79.2, "entropy_at_298_K_J_per_mol_K": 276, "strongest_harmonic_infrared_bands_[cm⁻¹,km/mol]": [[348, 102], [857, 235], [940, 79], [1901, 300], [2192, 253]], "atoms_Å": "Zn 0.000 0.000 0.000; H 0.718 -0.851 -1.062; Si -1.101 1.301 1.629; H -2.579 1.104 1.591; H -0.652 0.958 3.009; H -0.852 2.758 1.441"}}, {"species": "Zn", "name": "zinc atom", "formula": "Zn", "spin": "singlet", "spins_tried": ["singlet", "triplet"], "in_PBE0-D3(BJ)": {"dipole_moment_D": 0.0, "highest_filled_level_eV": -6.69, "orbital_gap_eV": 6.14, "zero_point_energy_kJ_per_mol": 0.0, "entropy_at_298_K_J_per_mol_K": 161, "atoms_Å": "Zn 0.000 0.000 0.000"}}, {"species": "SiH4", "name": "silane", "formula": "H4Si", "smiles": "[SiH4]", "spin": "singlet"}], "notes_on_the_results": {"doubts": ["In ωB97M-V, the saddle is a mixture of spins (⟨S²⟩ is 0.65, against 0.00 for a pure singlet), and its energy isn't corrected for that."]}, "run_times": ["search over shapes, conformers and spins, with the learned potential OrbMol-v2, 2 runs (5 to 6 atoms): 10 to 19 s each on 4 vCPUs (AMD EPYC, Intel Xeon).", "PBE0-D3(BJ) relaxations and vibrations, in the DFT code, 3 runs (1 to 6 atoms): 7 to 57 s each on 4 vCPUs (AMD EPYC).", "single points in four functionals, with PBE0's charges and bond orders, in the DFT code, 4 runs (1 to 6 atoms): 11 to 71 s each on 4 vCPUs (AMD EPYC).", "CCSD(T) in a triple-zeta basis, and MP2 in a quadruple-zeta one, in the DFT code, 2 runs (6 atoms): 17 to 20 s each on 8 vCPUs (AMD EPYC).", "CCSD(T) in a triple-zeta basis, and MP2 in a quadruple-zeta one, in the DFT code, 2 runs (1 to 5 atoms): 3 to 5 s each on 4 vCPUs (AMD EPYC).", "search for the saddle point, with the learned potential OrbMol-v2 (6 atoms): 70 s on 4 vCPUs (AMD EPYC).", "PBE0-D3(BJ) saddle search and vibrations, in the DFT code (6 atoms): 254 s on 4 vCPUs (AMD EPYC)."]}